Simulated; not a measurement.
{"formula": "RhInGa", "space_group": "Pnma", "property": "plasma frequency and Fermi velocity", "method": {"name": "r²SCAN", "program": "The DFT code and BoltzTraP2 26.3.1", "known_error": "In our tests on 28 metals, its plasma frequencies missed the measured ones by 13% in the median and were mostly too high, most of all in the magnets Fe and FeSn, at 1.7 and 2.6 times the measured."}, "notes": ["BoltzTraP2 interpolated the bands from 450 irreducible k-points. The sums over the Fermi surface are at 300 K, without spin–orbit coupling. The plasma frequency is Drude's, unscreened. All electrons are taken to have one mean free path λ, which isn't calculated. Correlations that make electrons heavier are left out."], "values": {"plasma_frequency_eV": 4.75, "rms_fermi_velocity_1e5_m_per_s": 6.97, "resistivity_times_mean_free_path_1e-16_ohm_m2": 15.8, "lowest_plasma_frequency_eV": 3.79, "highest_plasma_frequency_eV": 6.06, "resistivity_times_mean_free_path_along_best_axis_1e-16_ohm_m2": 10.2, "resistivity_times_mean_free_path_along_worst_axis_1e-16_ohm_m2": 23.5}, "structure": {"cell": {"a": 6.136, "b": 3.941, "c": 8.368}, "sites": [["Rh", "4c", 0.2337, 0.25, 0.1585], ["In", "4c", 0.4486, 0.25, 0.8467], ["Ga", "4c", 0.3589, 0.25, 0.4604]], "relaxed_in": "r²SCAN", "starting_structure": "a calculated one from the Alexandria database"}, "ground_state": {"method": "r²SCAN", "program": "dft", "energy_above_hull_meV_per_atom": 25, "magnetic_order": "none"}, "notes_on_the_results": {"notes": ["The plasma frequency is 6.06 eV along b, 4.07 along a and 3.79 along c, with a root mean square of 4.75. On their own k-mesh, these sums have 0.30 states per eV and atom at the Fermi level.", "The resistivity times λ is 10.2 × 10⁻¹⁶ Ω m² along b, 20.6 along a and 23.5 along c, with a harmonic mean of 15.8."]}, "run_times": {"this_property": ["r²SCAN single point with band energies, 5 runs (12 atoms, 240 k-points): from 12 s (bands at 75 k-points) to 25 s (bands at 320 k-points) on 16 vCPUs (AMD EPYC), summing to 1.7 min.", "BoltzTraP2, band interpolation and Boltzmann transport, 3 runs (12 atoms, 6 bands): from 6 s (189 irreducible k-points) to 7 s (450 irreducible k-points) on 4 vCPUs (AMD EPYC), summing to 20 s.", "Together these used 28 vCPU-minutes."]}}